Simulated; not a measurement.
{"formula": "AgMnOTe", "space_group": "P4/nmm", "property": "electric field gradients and quadrupole couplings", "method": {"name": "r²SCAN", "program": "dft", "known_error": "In our tests on 74 crystals, none a known magnet or with a U, 83 quadrupole couplings lay typically 10% from the measured ones, but small ones can be far off, and in four salts with nearly degenerate d orbitals Fe's Mössbauer splittings were mostly 1.6 to 3 times too large."}, "notes": ["The gradients are for atoms at rest. Vzz is the tensor's principal value of largest size. A coupling is the size of eQVzz/h, for the isotope's tabulated quadrupole moment Q (Stone, IAEA, INDC(NDS)-0833, 2021).", "Spin–orbit coupling is left out, which can move the gradients at and beside Te. In our tests it moved some heavy elements' by next to nothing, and Bi's in Bi₂Se₃ by over half.", "The gradients are those of the magnetic state, whose order, uneven filling of the orbitals or slight distortion can give a site a gradient or an asymmetry that the structure's symmetry forbids. Where it makes a site's atoms differ, the largest is given. An NQR line leaves out the hyperfine field of that order, which would split it.", "The remaining notes are on the crystal's structure and ground state.", "r²SCAN can give a metal moments that are too large, or that the real one lacks, and can choose the wrong order."], "caution": "Some of these results are doubtful; see the notes after them.", "values": {"sites": {"Ag": {"Vzz_1e21_V_per_m2": 3.82, "asymmetry": 0.0}, "Mn": {"Vzz_1e21_V_per_m2": 4.14, "asymmetry": 0.0, "Vzz_axis": "along c", "isotope": "55Mn", "quadrupole_coupling_size_MHz": 33.0, "highest_NQR_line_MHz": 9.9}, "O": {"Vzz_1e21_V_per_m2": -5.66, "asymmetry": 0.0, "isotope": "17O", "quadrupole_coupling_size_MHz": 3.51, "highest_NQR_line_MHz": 1.05}, "Te": {"Vzz_1e21_V_per_m2": -24.4, "asymmetry": 0.0}}}, "structure": {"origin_choice": 2, "cell": {"a": 3.959, "c": 10.152}, "sites": [["Ag", "2c", 0.25, 0.25, 0.3677], ["Mn", "2c", 0.25, 0.25, 0.9566], ["O", "2a", 0.75, 0.25, 0], ["Te", "2c", 0.25, 0.25, 0.6764]], "relaxed_in": "r²SCAN", "starting_structure": "a calculated one from the Open Quantum Materials Database"}, "ground_state": {"method": "r²SCAN", "program": "dft", "energy_above_hull_meV_per_atom": 81, "magnetic_order": "antiferromagnetic"}, "notes_on_the_results": {"notes": ["By Löwdin's projections, Mn's d orbitals hold 5.22 electrons, and dxy + dx²−y² − (dxz + dyz)/2 − dz² is −0.16, with z along the axis of Vzz. These counts move charge from anions to cations, so they compare only between sites with like neighbours, and to about 0.03 electron. A positive imbalance makes Vzz more positive, but uneven p orbitals, which aren't counted, often outweigh it.", "At Ag, O and Te, a coarser mesh of k-points may change the gradient by up to a quarter, or by 0.04 × 10²¹ V/m² where it is small.", "The remaining notes are on the crystal's structure and ground state.", "The crystal's relaxation began in space group Aem2 with 8 atoms in the primitive cell, and ended within 0.03 Å of the higher symmetry of space group P4/nmm."]}, "run_times": {"this_property": ["r²SCAN single point with electric field gradients, 2 runs (8 atoms, spin-polarised): 1.8 min (1,152 k-points) and 3.4 min (2,560 k-points) on 16 vCPUs (AMD EPYC).", "r²SCAN single point (8 atoms, 588 k-points, spin-polarised): 61 s on 16 vCPUs (AMD EPYC).", "Together these used 99 vCPU-minutes."]}}